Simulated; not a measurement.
{"series": "Adatoms on W(110) with Cu in a quarter of its top layer", "what_changes": "the adatom", "about": "These values are gathered from the members' own records, and the series may have further members that aren't given here. A pair of members is compared in the methods that have both. The methods disagree on it if two put it in opposite orders, each by more than any stated margin, and it's otherwise too close to tell if one is within that margin. Signs are counted likewise. A percentage is null where the mean size is within the margin. Agreement between methods doesn't show that they're right.", "quantities": [{"quantity": "barrier for hopping, in the easiest direction, in eV", "methods_and_checks": ["Plane-wave PAW in the DFT code. Sites and paths were searched on a learned potential that was corrected to each member's first method, and were converged in every semilocal one, while any hybrid's values are single points. A barrier for hopping is the highest saddle on the lowest route that was found from the adatom's lowest site to a copy of it, less that site's energy. On flat faces, mostly of metals, r²SCAN+rVV10's barriers have a median error of 26% against 87 measurements, which misses our mark of 20%. No strained, capped, alloyed or partly covered metal was among them."], "members": [{"member": "Cu", "r²SCAN+rVV10": 0.472, "PBEsol": 0.452, "RPBE": 0.381}, {"member": "Mo", "r²SCAN+rVV10": 0.968, "PBEsol": 1.02, "RPBE": 1.106}, {"member": "Ru", "r²SCAN+rVV10": 1.234, "PBEsol": 1.219, "RPBE": 1.278}, {"member": "W", "r²SCAN+rVV10": 1.182, "PBEsol": 1.237, "RPBE": 1.286}], "agreement": {"margin": 0.02, "all methods": {"on_each_member's_sign": {"agree": 4, "disagree": 0}, "on_each_pair's_order": {"agree": 5, "disagree": 0, "too_close_to_tell": 1}}, "PBEsol against r²SCAN+rVV10": {"on_each_member's_sign": {"agree": 4, "disagree": 0}, "on_each_pair's_order": {"agree": 5, "disagree": 0, "too_close_to_tell": 1}, "mean_difference": 0.018, "mean_absolute_difference_as_percent_of_the_mean_size": 3.7, "mean_absolute_difference_in_changes_between_members_as_percent_of_their_mean_size": 11.7}, "RPBE against r²SCAN+rVV10": {"on_each_member's_sign": {"agree": 4, "disagree": 0}, "on_each_pair's_order": {"agree": 5, "disagree": 0, "too_close_to_tell": 1}, "mean_difference": 0.0488, "mean_absolute_difference_as_percent_of_the_mean_size": 9.8, "mean_absolute_difference_in_changes_between_members_as_percent_of_their_mean_size": 29.9}}}, {"quantity": "barrier for exchange with a surface atom, in eV", "methods_and_checks": ["Plane-wave PAW in the DFT code. Sites and paths were searched on a learned potential that was corrected to each member's first method, and were converged in every semilocal one, while any hybrid's values are single points. In an exchange the adatom takes a surface atom's place, and that atom becomes the adatom. On flat faces, mostly of metals, r²SCAN+rVV10's barriers have a median error of 26% against 87 measurements, which misses our mark of 20%. No strained, capped, alloyed or partly covered metal was among them."], "members": [{"member": "Cu", "r²SCAN+rVV10": 0.835, "PBEsol": 0.792, "RPBE": 0.655}, {"member": "Mo", "r²SCAN+rVV10": 1.115, "PBEsol": 1.004, "RPBE": 0.98}, {"member": "Ru", "r²SCAN+rVV10": 1.191, "PBEsol": 1.065, "RPBE": 1.039}, {"member": "W", "r²SCAN+rVV10": 1.133, "PBEsol": 1.044}], "agreement": {"margin": 0.02, "all methods": {"on_each_member's_sign": {"agree": 4, "disagree": 0}, "on_each_pair's_order": {"agree": 5, "disagree": 0, "too_close_to_tell": 1}}, "PBEsol against r²SCAN+rVV10": {"on_each_member's_sign": {"agree": 4, "disagree": 0}, "on_each_pair's_order": {"agree": 5, "disagree": 0, "too_close_to_tell": 1}, "mean_difference": -0.0922, "mean_absolute_difference_as_percent_of_the_mean_size": 8.6, "mean_absolute_difference_in_changes_between_members_as_percent_of_their_mean_size": 25.0}, "RPBE against r²SCAN+rVV10": {"on_each_member's_sign": {"agree": 3, "disagree": 0}, "on_each_pair's_order": {"agree": 3, "disagree": 0}, "mean_difference": -0.156, "mean_absolute_difference_as_percent_of_the_mean_size": 14.9, "mean_absolute_difference_in_changes_between_members_as_percent_of_their_mean_size": 12.6}}}, {"quantity": "adsorption energy, in eV", "methods_and_checks": ["Plane-wave PAW in the DFT code. Sites and paths were searched on a learned potential that was corrected to each member's first method, and were converged in every semilocal one, while any hybrid's values are single points. An adsorption energy is from the clean slab and the free atom, and is negative where the atom binds. Against 26 measured adsorption energies of metal atoms, nearly all on metals, r²SCAN+rVV10's median error is 26% (0.53 eV; always guessing the measured median gives 15%), and it binds too strongly in 21. That misses our mark of 10%."], "members": [{"member": "Cu", "r²SCAN+rVV10": -4.046, "PBEsol": -3.992, "RPBE": -3.12}, {"member": "Mo", "r²SCAN+rVV10": -5.142, "PBEsol": -6.172, "RPBE": -4.993}, {"member": "Ru", "r²SCAN+rVV10": -6.669, "PBEsol": -7.577, "RPBE": -6.192}, {"member": "W", "r²SCAN+rVV10": -6.848, "PBEsol": -7.662, "RPBE": -6.389}], "agreement": {"margin": 0.02, "all methods": {"on_each_member's_sign": {"agree": 4, "disagree": 0}, "on_each_pair's_order": {"agree": 6, "disagree": 0}}, "PBEsol against r²SCAN+rVV10": {"on_each_member's_sign": {"agree": 4, "disagree": 0}, "on_each_pair's_order": {"agree": 6, "disagree": 0}, "mean_difference": -0.674, "mean_absolute_difference_as_percent_of_the_mean_size": 12.4, "mean_absolute_difference_in_changes_between_members_as_percent_of_their_mean_size": 33.7}, "RPBE against r²SCAN+rVV10": {"on_each_member's_sign": {"agree": 4, "disagree": 0}, "on_each_pair's_order": {"agree": 6, "disagree": 0}, "mean_difference": 0.503, "mean_absolute_difference_as_percent_of_the_mean_size": 8.9, "mean_absolute_difference_in_changes_between_members_as_percent_of_their_mean_size": 23.6}}}]}